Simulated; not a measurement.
{"formula": "Cu2ScGaO4", "space_group": "P-3m1", "property": "point defect", "of": {"defect": "Co on Sc's site"}, "method": {"name": "HSE06 supercell at one k-point, with the atoms held where r²SCAN left them after a search in PBEsol, and corrected for its size", "program": "VASP 6.6.1, with our DFT code for the band gap and the permittivities, and pydefect 0.10.1 for the correction", "known_error": "Twelve levels of V to Ni in five semiconductors, none an oxide or halide, lay 0.2 eV too near the valence band on average and up to 0.75."}, "notes": ["Charges from +2 to −2 were calculated, in a supercell of 96 atoms whose images lie 10.7 Å apart. There, at one mean-value k-point, away from Γ, VASP relaxed 24 defect structures with PBEsol, and then, with r²SCAN, the best at each charge that the defect held. A relaxation stops, often at its first step in the second functional, once it is predicted to gain under 4 meV more in the first or 8 meV in the second, and that gain is counted. One that runs out of steps may have up to 50 meV left. The size correction (after Kumagai and Oba) uses a static permittivity of 7.4 to 13.1 by axis.", "An electron that might trap itself beside it wasn't sought. Only the nearest neighbours are listed, so longer bonds may be left out.", "The remaining notes are on the crystal's structure and ground state.", "r²SCAN binds monovalent Cu in oxides too weakly against divalent Cu and the metal, by about 0.1 eV for each Cu atom in our test against measurement. So it makes Cu₂O unstable against CuO and Cu, though the real one is stable.", "r²SCAN puts Cu's and Ag's filled d levels too high, so such a compound's gap is typically 0.8 to 1.5 eV too narrow, and can close."], "caution": "Some of these results are doubtful; see the notes after them.", "structure": {"cell": {"a": 3.092, "c": 11.411}, "sites": [["Cu", "2d", "1/3", "2/3", 0.2538], ["Sc", "1a", 0, 0, 0], ["Ga", "1b", 0, 0, 0.5], ["O", "2d", "1/3", "2/3", 0.0937], ["O", "2d", "1/3", "2/3", 0.4154]], "relaxed_in": "r²SCAN", "starting_structure": "a calculated one from the Open Quantum Materials Database"}, "values": {"host_band_gap_eV": 2.52, "stable_charges": [0, -1], "transition_levels": [{"charges": "0/-1", "above_valence_band_eV": 0.82, "below_conduction_band_eV": 1.7}]}, "ground_state": {"method": "r²SCAN", "program": "our DFT code", "energy_above_hull_meV_per_atom": 38, "magnetic_order": "none"}, "notes_on_the_results": {"notes": ["VASP then ran HSE06 on two of the defect's structures and on the perfect cell, with the atoms held. Those are the states that were stable in r²SCAN or might become so, with any other spin that lay lowest in PBEsol but that neither of the two could hold, and the hybrid hasn't tested any other charge. The valence-band top is the perfect cell's highest level, moved by r²SCAN's step from its k-point to the true top, and the gap of 2.5 eV is HSE06's by our DFT code.", "As the Fermi level rises through the gap, the defect's charge goes from 0 to −1. (0/−1) lies 0.82 eV above the valence-band top and 1.70 eV below the conduction-band bottom. No positive state was found to be stable in the gap.", "Counting from the valence-band top, the study from r²SCAN's energies, in the same gap, has (0/−1) at 1.65 eV.", "At a charge of 0, it has 6 O at 1.95 Å, where Sc had 6 O at 2.08 Å. At a charge of −1, with three unpaired electrons and 91% of the atoms' spin on one Co, it has 6 O at 2.09 Å, where Sc had 6 O at 2.08 Å.", "At a charge of −2 at least one starting structure didn't settle, or rearranged the whole cell, and is left out. Where Co has a partly filled d or f shell, its levels are less sure, since its structures and spins come from semilocal functionals, and a hybrid too can misplace such a shell.", "HSE06 often makes so wide a gap too narrow, by a few tenths of an eV or, in the widest, by over 2 eV, so levels may lie further from one edge or both than is given, and one just inside the true gap may be missed."]}, "run_times": {"this_property": ["Our DFT code, r²SCAN single point (8 atoms, 144 k-points): 5 s on 4 vCPUs (AMD EPYC).", "Our DFT code, HSE06 single point with band energies (8 atoms, 225 k-points, bands at 3 k-points): 69 s on 16 vCPUs (AMD EPYC).", "Our DFT code, r²SCAN single point with band energies (8 atoms, 225 k-points, bands at 4 k-points): 9 s on 4 vCPUs (AMD EPYC).", "Our DFT code, r²SCAN DFPT Γ-point phonons, permittivity and Born charges with their ground state (8 atoms, 225 k-points, further k-points of its own for the field's response): 17 s on 16 vCPUs (AMD EPYC).", "pydefect, finite-size charge corrections, 27 runs: 2 to 7 s each on 4 vCPUs, summing to 73 s.", "Its runs, timed or not, include those on the perfect crystal, and the semilocal search for the defect's structures."]}}